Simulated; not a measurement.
{"formula": "Fe2TiSi", "space_group": "Fm-3m", "property": "point defect", "of": {"defect": "In on Si's site"}, "method": {"name": "HSE06 supercell at one k-point, with the atoms held where r²SCAN left them after a search in PBEsol, and corrected for its size", "program": "VASP 6.6.1, with our DFT code for the band gap and the permittivities, and pydefect 0.10.1 for the correction", "known_error": "Only two deep acceptors' levels were checked, which were 0.06 and 0.13 eV deeper than measured."}, "notes": ["Charges from +1 to −1 were calculated, in a supercell of 64 atoms whose images lie 9.8 Å apart. There, at one mean-value k-point, away from Γ, VASP relaxed seven defect structures with PBEsol, and then, with r²SCAN, the best at each charge that the defect held. A relaxation stops, often at its first step in the second functional, once it is predicted to gain under 4 meV more in the first or 8 meV in the second, and that gain is counted. One that runs out of steps may have up to 50 meV left. The size correction (after Kumagai and Oba) uses a static permittivity of 49.", "This method can miss carriers that trap themselves on low-spin Co in its oxides, so it may miss one on Fe here, and a shallow level may in truth be deep.", "Only the nearest neighbours are listed, so longer bonds may be left out.", "HSE06 may make the gap of a non-magnetic compound of Fe far too wide, as it does pyrite's by over 1 eV, so levels may lie nearer one edge or both than is given.", "The remaining notes are on the crystal's structure and ground state.", "In an intermetallic compound, boride, carbide or silicide of a transition metal, the gap in r²SCAN can be too wide as well as too narrow."], "caution": "Some of these results are doubtful; see the notes after them.", "structure": {"cell": {"a": 5.644}, "sites": [["Fe", "8c", 0.25, 0.25, 0.25], ["Ti", "4a", 0, 0, 0], ["Si", "4b", 0.5, 0.5, 0.5]], "relaxed_in": "r²SCAN", "starting_structure": "a calculated one from the Materials Cloud three-dimensional crystals database, as copied in the data set Massive Atomic Diversity"}, "values": {"host_band_gap_eV": 1.93, "stable_charges": null, "transition_levels": [{"charges": "0/-1", "above_valence_band_eV": null, "below_conduction_band_eV": null}]}, "ground_state": {"method": "r²SCAN", "program": "our DFT code", "energy_above_hull_meV_per_atom": 0, "magnetic_order": "none"}, "notes_on_the_results": {"notes": ["VASP then ran HSE06 on two of the defect's structures and on the perfect cell, with the atoms held. Those are the states that were stable in r²SCAN or might become so, and the hybrid hasn't tested any other charge. The valence-band top is the perfect cell's highest level, moved by r²SCAN's step from its k-point to the true top, and the gap of 1.9 eV is HSE06's by our DFT code.", "In a hybrid, at least one of this crystal's defects came out stable throughout the gap with its spin spread over many atoms. So the host's own atoms probably take moments in any cell that has spin, which then lies far too low beside those that were run without it. No charge or level here is settled.", "As the Fermi level rises through the gap, the defect's charge seems to go from 0 to −1. (0/−1) came out shallow: no deeper state of its hole was found, and a hydrogen-like model with a calculated band mass of 0.6 free-electron masses binds it by under 0.01 eV. No positive state was found to be stable in the gap.", "Counting from the valence-band top, the study from r²SCAN's energies, in the same gap, has (0/−1) shallow, under 0.01 eV from the valence-band top by a hydrogen-like model.", "At a charge of −1, it has 8 Fe at 2.53 Å and 6 Ti at 2.85 Å, where Si had 8 Fe at 2.44 Å and 6 Ti at 2.82 Å.", "In HSE06 some of the charge is in a band at a charge of 0, so that state is left out.", "These further numbers aren't settled. A state at a charge of 0 isn't counted, since some of the charge is in a band. If it is counted, then by HSE06's own states, at 0 and −1, (0/−1) lies 0.07 eV inside the valence band. The energy of so spread a hole depends on the cell. At its one k-point, the perfect crystal's highest filled level lies 0.36 eV below the valence-band top, and the hole gains up to 0.18 eV by exchange with itself."]}, "run_times": {"this_property": ["Our DFT code, r²SCAN single point (4 atoms, 6×6×6 k-mesh): 4 s on 4 vCPUs (AMD EPYC).", "Our DFT code, HSE06 single point with band energies (4 atoms, 7×7×7 k-mesh, bands at 1 k-point): 14 s on 16 vCPUs (AMD EPYC).", "Our DFT code, r²SCAN single point with band energies (4 atoms, 432 k-points, bands at 4 k-points): 4 s on 4 vCPUs (AMD EPYC).", "Our DFT code, r²SCAN DFPT Γ-point phonons, permittivity and Born charges with their ground state (4 atoms, 8×8×8 k-mesh, further k-points of its own for the field's response): 17 s on 4 vCPUs (AMD EPYC).", "pydefect, finite-size charge corrections, 7 runs: 2 s each on 4 vCPUs (AMD EPYC), summing to 14 s.", "Its runs, timed or not, include those on the perfect crystal, and the semilocal search for the defect's structures."]}}